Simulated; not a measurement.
{"film": "amorphous In–Ga oxide (In:Ga = 2:1)", "defect": "an oxygen vacancy", "method": "Plane-wave PAW DFT in VASP 6.6.1, with the potentials In_d, Ga_d_GW, Zn, O and H, at 450 eV, in a periodic amorphous cell of about 72 metal atoms, made self-consistent at the one k-point (¼, ¼, ¼). Each run begins with a rough one in PBEsol, which in a charged cell gives a BRMIX warning, as it starts from neutral atoms. Every run is a single point at a structure that r²SCAN relaxed in our DFT code, in a cell that a learned potential had quenched. A defect's structure is a minimum from a search about one site. It needn't be the lowest there, nor its charge the stable one. The cell has one defect for about 100 O, and a uniform background cancels any charge. Its O are matched to the perfect film's by the least movement, which also names any vacant site, and a distance from the defect is from the nearest of that site and its H. The O K edge is the absorption of X-rays by one O's 1s electron, in the dipole approximation, as the mean of three polarisations. The cell is made self-consistent, without spin, with a whole 1s electron or half of one taken from that O and from the cell, in the meta-GGA r²SCAN or LAK. With that density held, the empty levels are found at four special k-points. A line's energy is its level, plus the cost in total energy of the whole hole in the same functional, plus one constant for each method, which puts crystalline ZnO's highest peak at 537.6 eV, the median of seven published spectra, which span 1.1 eV. Lines are Gaussians, 1 eV wide at half height, and there are no vibrations or excitations of a second electron. Everything is for 528 to 548 eV. The edge is where the cross-section first reaches 0.25 Mb, the mean energy is weighted by it, and a peak is a maximum that stands out by 3% of the highest. An initial-state shift is the depth of r²SCAN's 1s level with no hole, less the mean in the perfect cell. For that, the levels of the half of the atoms that lie furthest from the defect are aligned with the perfect cell's. The O is the hydroxyl's, or at a vacancy the one within 4 Å whose level the vacancy changes most, up or down. It's compared with the O at the same site of the perfect film. A film's spectrum would be the mean over all its O. In, Ga and Zn count as bonded to O within 2.65, 2.35 and 2.5 Å, and to H within 2.45, 2.2 and 2.25, and H to O within 1.3.", "film's_making": "The film is modelled by 8 cubic, periodic and stoichiometric cells of 180 atoms, with no surface and no hydrogen of their own. A learned potential cooled each from a melt, at 10 K/ps from 1,900 to 700 K, at no pressure. r²SCAN relaxed the cells to zero pressure, though a cube keeps a shear stress of about 1 GPa, and aged them: it put a vacancy (neutral, and +2) or a proton at each O, or a hydride beside each metal atom, relaxed, undid that and relaxed again, and kept any form that was over 0.04 eV lower with no O–O or metal–metal bond. A wider search can still find lower ones. A sputtered or ALD film isn't made so, and its structure may differ.", "known_errors": "At three sites in r²SCAN with a whole hole, a 3×3×3 mesh in place of the four k-points changed the cross-section by 1% on average, and moved the edge and peaks by at most 0.1 eV, though a faint peak can come or go. No larger cell was tried, and no second code has repeated a spectrum.", "lab_check": "Six measured peaks of crystalline β-Ga₂O₃, In₂O₃ and Mg(OH)₂ were compared with our nearest ones. On the scale that we had fixed beforehand, from the highest peaks of ZnO and MgO, r²SCAN's with a whole hole were 1.0 eV off on average, or 30% of the peaks' spacing, which misses our bar of 15%. That matched different peaks of MgO, so after seeing the spectra we set the scale here on ZnO alone. On it the miss is 0.5 eV (15%) with a whole hole in either functional, which is no fresh test. Half a hole does as well on the oxides, but gives no separate first peak in the hydroxide. The heights weren't checked, and we found no measured spectrum of a film like these or of a defect.", "series": "O K edges: oxygen vacancies in amorphous In–Ga oxide (In:Ga = 2:1)", "cell": {"name": "cell 6, site 115", "atoms_with_no_defect": "In48 Ga24 O108", "side_Å": 13.28, "film's_density_g/cm³": 6.44}, "charge": "0", "metals_about_the_vacant_site_in_the_perfect_film": "In3", "atoms_within_4_Å_of_the_defect_or_described_below,_by_their_numbers_in_this_cell,_xyz_in_Å": "the vacant site: 0.00 0.00 0.00; In 25: -1.34 -1.06 -0.30; In 46: 1.66 -1.11 -0.34; In 40: 0.01 0.12 2.24; O 112: -0.77 1.87 1.21; O 106: 1.32 -0.32 -2.33; O 75: 1.37 -1.46 1.86; O 104: -2.48 0.26 -1.62; In 19: 0.27 3.20 -0.14; O 72: 3.22 0.12 0.43; O 87: -3.05 -0.22 1.19; O 141: -0.79 -2.70 -1.70; O 85: -1.29 -1.96 2.30; In 17: -2.78 1.84 0.28; O 155: 2.07 2.42 -1.23; Ga 62: 2.14 1.26 -2.67; O 171: -1.72 3.24 -0.94; O 105: 1.57 0.94 3.35; Ga 58: 0.45 -3.16 2.24; O 89: 2.40 -2.87 -1.21; O 95: -1.50 0.71 3.58; O 103: 1.79 3.31 1.33; O 90: -3.01 -2.62 -0.21", "about_this_form": ["In r²SCAN this form's highest filled level lies 0.3 to 0.7 eV under the conduction edge. "], "O": "atom 90", "is": "the most changed O within 4 Å", "neighbours_(and_how_many_O_each_metal_has)": "Ga at 1.99 Å (4 O), In at 2.16 Å (5 O), In at 2.20 Å (5 O), In at 2.28 Å (4 O)", "from_the_defect_Å": 3.99, "in_the_perfect_film": "In at 2.06 Å (5 O), In at 2.11 Å (5 O), In at 2.15 Å (5 O)", "moved_from_there_Å": 0.25, "initial-state_shift_in_r²SCAN_eV": 0.7, "of_which_the_change_from_the_perfect_film_eV": 0.57, "absorption_in_the_perfect_film": {"cross-section_in_Mb_at_every_0.5_eV_from_528_eV": {"r²SCAN, whole hole": "0.00 0.00 0.00 0.00 0.03 0.11 0.21 0.38 0.68 1.01 1.05 0.97 0.81 0.64 0.58 0.55 0.49 0.44 0.47 0.57 0.61 0.57 0.56 0.55 0.53 0.53 0.54 0.50 0.44 0.41 0.41 0.40 0.38 0.38 0.35 0.31 0.28 0.30 0.34 0.37 0.37", "r²SCAN, half a hole": "0.00 0.00 0.00 0.01 0.06 0.14 0.25 0.43 0.71 0.93 1.12 1.17 0.97 0.83 0.78 0.69 0.58 0.52 0.58 0.68 0.69 0.68 0.70 0.68 0.67 0.68 0.65 0.59 0.54 0.49 0.47 0.47 0.48 0.46 0.39 0.33 0.33 0.38 0.41 0.41 0.38", "LAK, whole hole": "0.00 0.00 0.00 0.01 0.04 0.13 0.22 0.40 0.71 0.97 0.98 0.94 0.82 0.65 0.59 0.55 0.47 0.42 0.47 0.55 0.57 0.54 0.53 0.52 0.51 0.51 0.52 0.47 0.43 0.42 0.41 0.40 0.37 0.37 0.34 0.30 0.28 0.30 0.34 0.36 0.35"}, "peaks_in_eV_(and_Mb)": {"r²SCAN, whole hole": "532.8 (1.07), 537.9 (0.61)", "r²SCAN, half a hole": "533.3 (1.19), 537.7 (0.70)", "LAK, whole hole": "532.7 (1.00), 537.8 (0.58)"}, "edge_eV": {"r²SCAN, whole hole": 531.15, "r²SCAN, half a hole": 530.99, "LAK, whole hole": 531.11}, "mean_energy_eV": {"r²SCAN, whole hole": 538.16, "r²SCAN, half a hole": 538.23, "LAK, whole hole": 538.12}}, "absorption_with_the_defect": {"cross-section_in_Mb_at_every_0.5_eV_from_528_eV": {"r²SCAN, whole hole": "0.00 0.00 0.00 0.00 0.00 0.02 0.11 0.22 0.33 0.62 0.94 1.02 1.03 0.95 0.79 0.76 0.79 0.75 0.70 0.63 0.60 0.53 0.46 0.48 0.53 0.53 0.50 0.47 0.44 0.40 0.37 0.35 0.33 0.32 0.33 0.30 0.28 0.27 0.29 0.34 0.35", "r²SCAN, half a hole": "0.00 0.00 0.00 0.00 0.01 0.06 0.15 0.26 0.42 0.68 0.87 0.94 0.96 0.97 0.99 1.07 1.05 0.94 0.83 0.82 0.77 0.63 0.58 0.61 0.65 0.65 0.63 0.59 0.54 0.49 0.45 0.41 0.41 0.40 0.37 0.34 0.31 0.31 0.35 0.37 0.38", "LAK, whole hole": "0.00 0.00 0.00 0.00 0.00 0.04 0.13 0.22 0.33 0.64 0.96 1.01 1.02 0.94 0.79 0.73 0.74 0.72 0.70 0.61 0.55 0.48 0.43 0.45 0.50 0.52 0.49 0.46 0.41 0.38 0.37 0.35 0.32 0.32 0.32 0.30 0.28 0.27 0.30 0.33 0.34"}, "peaks_in_eV_(and_Mb)": {"r²SCAN, whole hole": "533.9 (1.03), 535.9 (0.80), 540.2 (0.54)", "r²SCAN, half a hole": "535.7 (1.08), 540.2 (0.65)", "LAK, whole hole": "533.9 (1.02), 540.4 (0.52)"}, "edge_eV": {"r²SCAN, whole hole": 531.68, "r²SCAN, half a hole": 531.44, "LAK, whole hole": 531.71}, "mean_energy_eV": {"r²SCAN, whole hole": 538.15, "r²SCAN, half a hole": 538.27, "LAK, whole hole": 538.11}}, "change_from_the_perfect_film_eV": {"edge": {"r²SCAN, whole hole": 0.53, "r²SCAN, half a hole": 0.45, "LAK, whole hole": 0.6}, "mean energy": {"r²SCAN, whole hole": -0.01, "r²SCAN, half a hole": 0.05, "LAK, whole hole": -0.02}}, "run_times": ["r²SCAN ground state, with core levels and field gradients, in VASP, 2 runs (179 to 180 atoms): 545 to 1,001 s each on 16 vCPUs (AMD EPYC, Intel Xeon).", "r²SCAN single point with a core hole, and its absorption at that density, in VASP, 2 runs (179 to 180 atoms): 1,827 to 2,808 s each on 16 vCPUs (AMD EPYC).", "r²SCAN single point with half a core hole, and its absorption at that density, in VASP, 2 runs (179 to 180 atoms): 1,661 to 2,386 s each on 16 vCPUs (AMD EPYC, Intel Xeon).", "LAK single point with a core hole, and its absorption at that density, in VASP, 2 runs (179 to 180 atoms): 2,182 to 3,595 s each on 16 vCPUs (AMD EPYC, Intel Xeon).", "LAK ground state, with core levels and field gradients, in VASP, 2 runs (179 to 180 atoms): 870 to 899 s each on 16 vCPUs (AMD EPYC)."]}